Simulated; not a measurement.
{"formula": "PtSe2", "space_group": "P-3m1", "property": "the gap and the moments in a hybrid functional", "method": {"name": "a hybrid functional, starting from the crystal as relaxed in r²SCAN", "program": "dft", "settings": {"hybrid": "B3LYP"}, "run_in": "B3LYP", "as_run": ["The DFT code calculated the crystal as relaxed in r²SCAN, with no atom moved, in B3LYP, which has 20% exact exchange at every range, with parameters fitted to molecules."], "in_general": "Bands and any moments are made self-consistent in the hybrid from the ground state's magnetic order, with atoms held and without spin–orbit coupling. The less a crystal screens, the more exact exchange it needs. In our tests against 125 nonmagnetic solids' measured gaps, HSE06 was mostly nearer where PBE0 gave under 5 eV, which averaged 0.5 too wide. PBE0 was nearer above. Beyond 6.5 eV both fell short. The DFT code gives the levels and the moments, and our own scripts find the band edges among them."}, "notes": ["The DFT code calculated the crystal as relaxed in r²SCAN, with no atom moved, in B3LYP, which has 20% exact exchange at every range, with parameters fitted to molecules."], "values": {"band_gap_by_B3LYP_in_eV": 1.23}, "structure": {"cell": {"a": 3.717, "c": 5.831}, "sites": [["Pt", "1a", 0, 0, 0], ["Se", "2d", "1/3", "2/3", 0.2249]], "relaxed_in": "r²SCAN", "starting_structure": "a measured one from the Crystallography Open Database"}, "notes_on_the_results": {"notes": ["Band gap (B3LYP): 1.23 eV, indirect, from a point near k = (0.01, 0.11, 0.05) to a point near k = (0, 0.27, 0.32). The least direct gap is 1.61 eV, at a point near k = (0, 0.25, 0.27). r²SCAN's own gap is 0.55 eV, and its least direct gap is 0.86 eV. Here k is in the reciprocal axes of the conventional cell."]}, "run_times": {"this_calculation": ["B3LYP single point (3 atoms, 243 k-points): 7 s on 16 vCPUs (AMD EPYC).", "B3LYP single point with band energies (3 atoms, 243 k-points, bands at 4 k-points): 22 s on 16 vCPUs (AMD EPYC).", "Together these used 7.7 vCPU-minutes."]}}